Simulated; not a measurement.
{"formula": "Ti2V3Ni", "space_group": "R-3m", "property": "relaxed structure and formation energy", "method": {"name": "r²SCAN", "program": "dft", "known_error": "On alloys and other crystals with few anions or none in our tests, it missed measured formation enthalpies by 0.05 eV per atom and volumes by 1.5% on average. Its competing phases and elements may have used any of our builds. Put on one zero, their energies agreed within 0.13 meV per atom in nine of ten, but about one magnetic run in fifty ended in another state."}, "notes": ["A learned potential took the relaxation's first steps, and DFT finished it. No distortion of lower symmetry was looked for, except any that an order of spins or orbitals brings, so the crystal may be unstable against one.", "The hull is built from a list of measured and predicted phases of these elements, in the same method. Most of those were relaxed by a learned potential and then loosely by DFT, which in a few left the potential's cell as it was.", "In our tests the cohesive energies of 22 transition metals missed by 0.4 eV per atom on average, and a compound carries its elements' errors in proportion.", "The states at the Fermi level are averaged over about 0.1 eV.", "The formation energy is relative to ω-Ti (lower in r²SCAN than its usual form), bcc V and ferromagnetic fcc Ni.", "Our list of phases has no other structure of this formula, so none was compared."], "structure": {"cell": {"a": 4.856, "c": 12.407}, "sites": [["Ti", "6c", 0, 0, 0.3723], ["V", "9d", 0.5, 0, 0.5], ["Ni", "3a", 0, 0, 0]], "relaxed_in": "r²SCAN", "before_relaxation": {"source": "a guess, made by putting other elements into a known structure and scaling its cell", "space_group": "R-3m", "cell": {"a": 4.935, "c": 12.067}, "sites": [["Ti", "6c", 0, 0, 0.3743], ["V", "9d", 0.5, 0, 0.5], ["Ni", "3a", 0, 0, 0]]}}, "values": {"formation_energy_eV_per_atom": -0.13, "energy_above_hull_meV_per_atom": 18, "cohesive_energy_eV_per_atom": 4.8, "band_gap_eV": 0.0, "states_at_fermi_level_per_eV_per_atom": 0.88, "unenhanced_sommerfeld_coefficient_mJ_per_K2_per_mol_of_atoms": 2.07, "density_g_per_cm3": 6.04, "volume_Å3_per_atom": 14.08, "magnetic_order": "none", "dimensions_of_bonding": 3, "is_polar": false, "nearest_neighbours_Å": {"V–V": 2.43, "V–Ni": 2.5, "Ti–Ni": 2.85}, "neighbours": {"Ti": "3 Ni at 2.85 Å, 9 V (6 at 2.90 and 3 at 2.91 Å) and 4 Ti (3 at 2.97 and 1 at 3.17 Å)", "V": "4 V at 2.43 Å, 2 Ni at 2.50 Å and 6 Ti (4 at 2.90 and 2 at 2.91 Å) [icosahedron]", "Ni": "6 V at 2.50 Å and 6 Ti at 2.85 Å [icosahedron]"}, "lowest_mixture_of_other_formulas": [{"formula": "Ti2V2Ni", "space_group": "I4/mmm", "share_of_atoms": 0.833, "formation_energy_eV_per_atom": -0.177, "structure_is_from": "Alexandria"}, {"formula": "V", "share_of_atoms": 0.167}], "energy_above_that_mixture_meV_per_atom": 18}, "notes_on_the_results": {"notes": ["No lower state came from starting with parallel or opposed spins."]}, "run_times": {"relaxation_and_ground_state": ["The learned potential PET-OMat, first guess at the structure, which DFT may not use (6 atoms): 8 s on 4 vCPUs (AMD EPYC).", "r²SCAN single point, 9 runs: from 7 s (6 atoms, 5×5×5 k-mesh, spin-polarised) to 28 s (12 atoms, 256 k-points, spin-polarised, light settings) on 4 vCPUs (AMD EPYC), summing to 1.9 min.", "r²SCAN single point, 3 runs (12 atoms, spin-polarised, light settings): from 17 s to 32 s (both of those: 256 k-points) on 16 vCPUs (AMD EPYC), summing to 77 s.", "r²SCAN relaxation (6 atoms, 448 k-points, 5 steps): 13 s on 4 vCPUs (AMD EPYC).", "r²SCAN single point with band energies (6 atoms, 8×8×8 k-mesh, bands at 288 k-points): 18 s on 4 vCPUs (AMD EPYC).", "Together these used 31 vCPU-minutes."]}}